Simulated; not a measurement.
{"formula": "C6H6N2O", "space_group": "P2_1/c", "property": "spin–orbit splittings at the band edges", "method": {"name": "r²SCAN with spin–orbit coupling", "program": "dft", "known_error": "In our tests on 11 semiconductors with no atom heavier than tellurium, r²SCAN's split-off energies were typically 5% under the measured ones (in Carrier and Wei, arXiv:cond-mat/0403409), while its gaps are usually too narrow, and its spin splittings have had only one test against measurement (Sakano et al., arXiv:1205.3005)."}, "notes": ["The bands, and so the gap, were made self-consistent with spin–orbit coupling, with no atom moved.", "The crystal has an inversion, which with time reversal keeps every level twofold, so no band's spins are split.", "Coordinates of k are in the reciprocal axes of the conventional cell.", "The remaining notes are on the crystal's structure and ground state.", "In a crystal of molecules, the gap in r²SCAN+rVV10 was typically 35 to 45% narrower than by G₀W₀ in our tests."], "values": {"r²SCAN_gap_without_the_coupling_eV": 3.44, "r²SCAN_gap_with_the_coupling_eV": 3.44, "valence_top_at": "zone-boundary point k = (0.5, 0, 0)", "conduction_bottom_at": "zone-boundary point k = (0.5, 0, 0)", "valence_spin_splitting_meV": 0, "valence_spin_splitting_coefficient_α_eV_Å": 0, "conduction_spin_splitting_meV": 0, "conduction_spin_splitting_coefficient_α_eV_Å": 0}, "structure": {"cell": {"a": 9.992, "b": 5.662, "c": 9.882, "beta": 100.2}, "sites": [["C", "4e", 0.0877, 0.0691, 0.1735], ["C", "4e", 0.1567, 0.1872, 0.5147], ["C", "4e", 0.1866, 0.5974, 0.66], ["C", "4e", 0.2556, 0.1543, 0.9903], ["C", "4e", 0.2728, 0.5539, 0.5663], ["C", "4e", 0.3776, 0.7279, 0.5411], ["H", "4e", 0.0176, 0.0356, 0.2437], ["H", "4e", 0.1414, 0.0205, 0.46], ["H", "4e", 0.1932, 0.7592, 0.7194], ["H", "4e", 0.3197, 0.1929, 0.9154], ["H", "4e", 0.4082, 0.6517, 0.2408], ["H", "4e", 0.494, 0.4992, 0.1261], ["O", "4e", 0.4094, 0.7569, 0.9251], ["N", "4e", 0.0733, 0.2276, 0.6041], ["N", "4e", 0.433, 0.6354, 0.1458]], "relaxed_in": "r²SCAN+rVV10", "starting_structure": "a measured one from the Crystallography Open Database"}, "ground_state": {"method": "r²SCAN+rVV10", "program": "dft", "energy_above_hull_meV_per_atom": 181, "magnetic_order": "none"}, "notes_on_the_results": {"notes": ["Without the coupling, neither edge is a threefold level that lies clear of the other bands, so no split-off energy is given.", "The remaining notes are on the crystal's structure and ground state.", "Its volume ends 5% smaller than in the measured structure from which it began. The calculation leaves out thermal and zero-point expansion."]}, "run_times": {"this_property": ["r²SCAN single point, 2 runs (60 atoms): 6 s (16 k-points) and 11 s (72 k-points) on 16 vCPUs (AMD EPYC).", "r²SCAN single point with band energies, 2 runs (60 atoms, 16 k-points): 12 s (bands at 14 k-points) and 23 s (bands at 74 k-points) on 16 vCPUs.", "r²SCAN+SOC single point with band energies (60 atoms, 16 k-points, with a search for the band edges over many further k-points): 23 s on 16 vCPUs (AMD EPYC).", "Together these used 20 vCPU-minutes."]}}